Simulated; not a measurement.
{"formula": "Pd2Si0.476As0.524", "space_group": "P-62m", "property": "random alloy", "of": {"alloy": "Pd2Si1-xAsx", "x": 0.524}, "method": {"name": "r²SCAN on a special quasirandom cell of 63 atoms, at 0 K and without the entropy of mixing", "program": "The DFT code, and icet 4.0 for the arrangement", "known_error": "We have no test on such alloys, and in our tests on eight alloys of two metals, the mixing energy missed the measured or fitted one by 17 meV per atom on average, and by 48 in Cu–Au."}, "notes": ["Neither end member was found to have moments, and the cell was calculated without spin.", "The distances are means over each shared site's 9 nearest atoms.", "Si is spread evenly over 2 kinds of site, though real atoms may prefer one."], "values": {"mixing_energy_meV_per_atom": -3.6, "interaction_parameter_eV_per_shared_site": -0.043, "formation_energy_eV_per_atom": -0.517, "density_g_per_cm3": 9.85, "volume_Å3_per_atom": 14.92, "volume_above_vegards_law_percent": 0.1, "mean_nearest_neighbour_distances_Å": {"Pd–Si": 2.55, "Pd–As": 2.63}}, "structure": {"cell": {"a": 6.579, "c": 3.582}, "sites": [["Pd", "3f", 0.3946, 0, 0], ["Pd", "3g", 0.7345, 0, 0.5], [{"Si": 0.476, "As": 0.524}, "1a", 0, 0, 0], [{"Si": 0.476, "As": 0.524}, "2d", "1/3", "2/3", 0.5]], "relaxed_in": "r²SCAN", "starting_structure": "one between the relaxed Pd2Si and Pd2As, both begun in the structure of Pd2Si, which is a measured one from the Crystallography Open Database"}, "ground_state": {"method": "r²SCAN", "program": "dft", "energy_above_hull_meV_per_atom": 34}, "notes_on_the_results": {"notes": ["Among measured and predicted phases the hull is of Pd4SiAs (Pnma) and Pd6SiAs2 (P-62m), and lies 38 meV per atom below the end members in this structure, from which the mixing energy is taken.", "The mixing energy takes the end members on the cell's own k-points, and would be −3.6 meV per atom with them on their usual meshes. In our tests on small cells of metals, the k-points left errors of up to 4 meV per atom in the mixing energy.", "The structure is the supercell's average, in Pd2Si's symmetry, and the atoms lie up to 0.30 Å from its sites. A learned potential took the relaxation's first steps, and DFT finished it.", "The formation energy is relative to fcc Pd (ferromagnetic in r²SCAN, unlike the real metal; the moments lower that metal by about 10 meV per Pd atom), black As (not its usual form) and diamond Si."]}, "run_times": {"this_property": ["r²SCAN single point, 5 runs (9 atoms): from 6 s (112 k-points, spin-polarised) to 26 s (360 k-points, spin-polarised, light settings) on 4 vCPUs, summing to 76 s.", "r²SCAN relaxation (9 atoms, 396 k-points, 4 steps): 36 s on 4 vCPUs (Intel Xeon Platinum 8259CL).", "r²SCAN single point with band energies (9 atoms, 396 k-points, bands at 158 k-points): 25 s on 4 vCPUs (Intel Xeon 6975P-C).", "The learned potential PET-MAD, first guess at the structure, which DFT may not use (9 atoms): 17 s on 4 vCPUs (AMD EPYC).", "r²SCAN single point, 5 runs (9 atoms): from 12 s (270 k-points, light settings) to 20 s (896 k-points) on 4 vCPUs (AMD EPYC), summing to 78 s.", "r²SCAN single point, 3 runs: from 23 s (9 atoms, 700 k-points) to 3.1 min (63 atoms, 100 k-points) on 16 vCPUs (AMD EPYC), summing to 4.0 min.", "r²SCAN relaxation (9 atoms, 360 k-points, 5 steps): 25 s on 4 vCPUs (AMD EPYC).", "r²SCAN relaxation, 2 runs: 10 s (9 atoms, 896 k-points, 5 steps) and 3.5 min (63 atoms, 48 k-points, 4 steps) on 16 vCPUs (AMD EPYC).", "r²SCAN single point with band energies (9 atoms, 396 k-points, bands at 148 k-points): 28 s on 4 vCPUs (AMD EPYC).", "The learned potential PET-MAD, relaxations of the shaken end members, with the choice of their supercell (63 atoms): 1.7 min on 4 vCPUs (AMD EPYC).", "icet and the learned potential PET-MAD, search for a special quasirandom structure, and its relaxation to start DFT from (63 atoms): 63 s on 4 vCPUs (AMD EPYC).", "Together these used 2.5 vCPU-hours.", "Its runs, timed or not, include those on its pure end members."]}}